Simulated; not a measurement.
{"formula": "AgZr(BO3)2", "space_group": "C2/c", "property": "effective masses", "method": {"name": "r²SCAN without spin–orbit coupling or phonons, as the bare bands' conductivity masses, averaged over each edge's carriers at 300 K", "program": "The DFT code and BoltzTraP2 26.3.1"}, "notes": ["A carrier's mass is the harmonic mean over directions.", "The distance to the next band is the least at one k-point, among the states within 0.1 eV of the edge.", "The moments are held in their order, which a real crystal may have lost at 300 K. Another order, even of nearly the same energy, can halve or double a heavy mass.", "Values are capped at 50 mₑ. A heavier mass is only rough, and the interpolation's noise can make it far too light.", "The remaining notes are on the crystal's structure and ground state.", "r²SCAN can choose the wrong magnetic order, or give one to a crystal that really has none."], "caution": "Some of these results are doubtful; see the notes after them.", "values": {"electron_mass_mₑ": 6.1, "electron_masses_by_direction_mₑ": {"at 3° from [101]": 3.1, "at 10° from [10−1]": 6.4, "along b": "over 50"}, "electron_density_of_states_mass_mₑ": 9.8, "effective_density_of_conduction_states_at_300_K_per_cm3": 7.7e+20, "distance_to_the_next_conduction_band_of_its_spin_eV": 0.0, "hole_mass_mₑ": 4.3, "hole_masses_by_direction_mₑ": {"at 2° from c": 1.9, "at 2° from the normal to the bc plane": 6.2, "along b": 38}, "hole_density_of_states_mass_mₑ": 4.9, "effective_density_of_valence_states_at_300_K_per_cm3": 2.7e+20, "distance_to_the_next_valence_band_of_its_spin_eV": 0.0}, "structure": {"cell": {"a": 7.271, "b": 9.867, "c": 6.544, "beta": 109.5}, "sites": [["Ag", "4e", 0, 0.0907, 0.25], ["Zr", "4e", 0, 0.5671, 0.25], ["B", "8f", 0.2429, 0.3398, 0.2551], ["O", "8f", 0.0884, 0.3972, 0.0919], ["O", "8f", 0.1759, 0.0673, 0.5843], ["O", "8f", 0.2091, 0.2919, 0.7543]], "relaxed_in": "r²SCAN", "starting_structure": "a calculated one from the Alexandria database"}, "ground_state": {"method": "r²SCAN", "program": "dft", "energy_above_hull_meV_per_atom": 94, "magnetic_order": "antiferromagnetic"}, "notes_on_the_results": {"notes": ["Electrons: 3.09 mₑ at 3° from [101], 6.41 at 10° from [10−1] and 74 along b, with a harmonic mean of 6.09. Their density-of-states mass, with all bands and valleys, is 9.80 mₑ. Two bands of one spin meet at the edge, to within 5 meV.", "The gap of these bands, 0.55 eV, is well under HSE06's, 1.80, so their edges may be other states than the real ones, or have other shapes.", "The magnetic cell is twice as large as the crystal's primitive cell. That folds the bands, so the next band can be the same one, brought from another wavevector.", "The remaining notes are on the crystal's structure and ground state.", "Without a U, the gap in r²SCAN of a compound with moments on an open d shell can be several times too narrow."], "on_the_method": {"known_error": "We have no test on magnets or on bands as narrow as its electrons' and holes', whose masses depend strongly on the functional, and whose real carriers often hop as small polarons."}}, "run_times": {"this_property": ["r²SCAN single point with band energies, 6 runs (40 atoms, 90 k-points, spin-polarised): from 25 s (bands at 1 k-point) to 3.0 min (bands at 320 k-points) on 16 vCPUs (AMD EPYC), summing to 9.3 min.", "BoltzTraP2, band interpolation and Boltzmann transport (40 atoms, 12 bands, 307 irreducible k-points): 5 s on 4 vCPUs (Intel Xeon).", "Together these used 2.5 vCPU-hours."]}}